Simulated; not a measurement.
{"formula": "CaLa2FeO6", "space_group": "P-1", "property": "Bader charges", "method": {"name": "r²SCAN+U (U = 2.5 eV on Fe), with Bader's analysis of the density", "program": "our DFT code", "known_error": "In our tests on over 100 crystals, our DFT code's and VASP's mean charges of an element differed by 0.01 e in the median, and by about 0.3 e at most, in perchlorates, where our DFT code's match a calculation with all the electrons."}, "notes": ["A Bader charge is not an oxidation state: in a salt it's usually smaller, and in an alloy it also counts how the atoms share the space.", "Our own script averages the atoms' charges, and gives any maximum of the density on a bond between two like atoms of a non-metal or metalloid to those atoms.", "The remaining notes are on the crystal's structure and ground state.", "The crystal's structure is within 0.1 Å of space group R-3.", "In our tests on oxides, the gap in r²SCAN with a U missed measured ones by 0.5 eV on average, and was about as often too wide as too narrow.", "r²SCAN+U can choose the wrong magnetic order, or give one to a crystal that really has none.", "With a U, an order of the d orbitals can distort a crystal far more than it really does."], "structure": {"cell": {"a": 5.545, "b": 5.576, "c": 5.586, "alpha": 62.3, "beta": 62.54, "gamma": 62.58}, "sites": [["Ca", "1a", 0, 0, 0], ["La", "2i", 0.2572, 0.2595, 0.2567], ["Fe", "1h", 0.5, 0.5, 0.5], ["O", "2i", 0.1862, 0.7135, 0.3575], ["O", "2i", 0.2831, 0.6428, 0.8155], ["O", "2i", 0.3598, 0.186, 0.7147]], "relaxed_in": "r²SCAN+U (U = 2.5 eV on Fe)", "starting_structure": "a calculated one from the Materials Project"}, "values": {"mean_charges_e": {"Ca": 1.52, "La": 2.13, "Fe": 1.84, "O": -1.27}, "mean_basin_volumes_Å3": {"Ca": 10.3, "La": 18.4, "Fe": 6.6, "O": 12.5}}, "ground_state": {"method": "r²SCAN+U", "program": "our DFT code", "energy_above_hull_meV_per_atom": 93, "magnetic_order": "antiferromagnetic"}, "notes_on_the_results": {"notes": ["The remaining notes are on the crystal's structure and ground state.", "The crystal's relaxation began in space group R-3 with 10 atoms in the primitive cell, and didn't keep that symmetry.", "Another structure of this formula, one from the Materials Project in space group P-1, lies 21 meV per atom below the crystal."]}, "run_times": {"this_property": ["Our DFT code, r²SCAN+U single point with Bader charges (20 atoms, 162 k-points, spin-polarised): 46 s on 16 vCPUs (AMD EPYC)."]}}